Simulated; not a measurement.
{"material": "amorphous SiO₂/largely crystalline HfO₂ with an oxide layer of 75% Ce and 25% Ta", "family": "dipole layers between amorphous silica and largely crystalline hafnia", "design": {"dopant": "Ce", "codopant": "Ta", "share": 25}, "added_cations_1e14_per_cm2": {"Ce": 5.44, "Ta": 1.81}, "method": "Learned potentials made this structure. NEP89 quenched the two films, and PET-MAD relaxed them, and then, with every mass set to 25 u, melted the middle of the stack at 5000 K, held it at 3200 K for 4.5 ps, cooled it to 1400 K in 9 ps and then to 100 K, and relaxed it. r²SCAN at 500 eV (PAW, Γ point, dipole correction) then relaxed it for up to 12 steps, towards 0.12 eV/Å. Atoms tagged 0 stayed where the potentials put them, and those tagged 2 moved as one body. The undoped stacks' and crystalline oxides' values were calculated beforehand in the DFT code, with the same PAW files. A threshold shift is the vacuum step of a blank, which is the same stack with a layer of HfO₂, less this stack's.", "check_against_measurements": "This method missed its check: for six elements, differences between mean shifts were 0.32 V off, where 0.25 was allowed and predicting no change gives 0.44. That supports a large change's direction, and not its size. The other quantities are unchecked. No measured shift was compared for Ce.", "limits": "There is no silicon channel, gate metal or fixed charge, and the layer was put at the interface by hand. The potentials have no explicit long-range electrostatics. PET-MAD's energies favour large dipoles more than r²SCAN's do, so it probably exaggerates differences between layers. The slab's free faces can set its gap. The melt's height is fixed by an assumed volume for each oxide, which the added thickness mostly repeats.", "note": "This is one small glass. Its step scatters from glass to glass by 0.6 to 1.2 V, depending on the layer, so only the mean of many is a prediction. A state's shares are as the DFT code divides it among the atoms, and another division would give other shares.", "zero_of_the_shifts": "The blank only adds HfO₂ to HfO₂, which should shift nothing, yet its vacuum step lies 0.26 ± 0.05 V from that of the stack with no layer, for an unknown cause. So the zero of these shifts is unsure by about that much, and those from the blank were mostly more negative than the measured ones.", "threshold_shift_of_all_cells_V": {"mean": -0.373, "standard_error": 0.055, "cells": 120, "mean_from_the_stack_with_no_layer": -0.098}, "r2SCAN": {"vacuum_step_hafnia_less_silica_eV": -0.79, "slab_gap_eV": 1.162, "highest_filled_state_shares": {"O": 0.66, "Si": 0.01, "Hf": 0.0, "Ce": 0.33, "Ta": 0.0}, "lowest_empty_state_shares": {"O": 0.04, "Si": 0.0, "Hf": 0.0, "Ce": 0.96, "Ta": 0.0}, "threshold_shift_V": -0.828, "largest_force_left_eV_per_angstrom": 0.083, "dopants": {"Ce": {"effective_coordination_number": 2.95, "oxygen_bond_angstrom": 2.046, "share_of_its_oxygens_on_Si": 0.62, "share_of_its_oxygens_on_Hf": 0.12}, "Ta": {"effective_coordination_number": 5.71, "oxygen_bond_angstrom": 1.983, "share_of_its_oxygens_on_Si": 0.08, "share_of_its_oxygens_on_Hf": 0.75}}, "Si_O_Si_bridges": 41, "oxygens_on_one_Si": 15, "O_O_bonds": 0}, "structure_from_the_learned_potentials": {"cell_angstrom": [10.5, 10.5, 30.0], "elements": "O O O O Si O Si O O O O O Si O O Si Si Si O Si Si O O O Si O Si O O Si O O O Si O O O O O Si Si O O Si O O O O O Si Si O O O O O O Si Si O Si O O O Si Si O O Si O O Si O O Hf Hf O O O O O O O O O Hf Hf O Hf O Hf Hf Hf Hf O O Hf O Hf O O O O O O O O Hf Hf O Hf Hf Hf O O O Hf O O O O O O Hf O Hf O O O O O O Hf Hf O O O Hf O O O O Hf Hf O O O Ce O O O Ce O Ta O O O O O Ce O O Ce Ce Ce O O O Ta", "tags": "1011000011011110101110010000111011011111000100010111010000001110010100101121121211222112121112222122121112122222112222212112111112122121111222121111111111111111111111111", "positions_angstrom": [[3.178, 7.859, 10.51], [8.443, 6.073, 7.979], [4.031, 6.296, 12.957], [5.679, 0.306, 12.226], [9.724, 2.888, 8.461], [2.887, 0.908, 8.165], [4.263, 3.494, 7.133], [10.034, 6.24, 5.969], [0.885, 9.228, 10.211], [0.897, 2.514, 12.727], [4.219, 4.968, 6.466], [0.246, 5.013, 12.395], [3.511, 1.795, 9.402], [4.345, 5.465, 10.548], [2.976, 4.049, 12.358], [7.697, 0.242, 5.99], [2.474, 2.494, 12.303], [8.454, 5.959, 6.346], [7.759, 4.476, 10.122], [0.523, 6.106, 11.25], [4.325, 4.945, 12.096], [3.634, 6.554, 8.328], [2.22, 6.694, 6.164], [5.618, 4.094, 12.474], [1.938, 1.7, 7.079], [7.77, 4.581, 5.756], [6.352, 8.117, 6.25], [4.83, 7.526, 6.106], [9.624, 6.433, 10.453], [6.072, 0.67, 10.72], [4.548, 6.801, 15.903], [3.028, 2.708, 6.377], [8.917, 8.803, 9.132], [8.881, 5.442, 9.402], [8.655, 2.882, 7.273], [9.11, 2.11, 9.74], [2.584, 4.35, 15.616], [4.977, 0.123, 18.903], [2.614, 2.014, 10.731], [8.165, 3.002, 10.739], [7.491, 9.409, 8.633], [9.236, 10.458, 5.547], [0.541, 7.594, 8.064], [1.913, 8.609, 11.304], [6.641, 9.567, 5.518], [3.904, 3.24, 8.725], [10.012, 4.357, 9.095], [6.799, 9.911, 10.007], [6.643, 8.289, 7.833], [3.195, 6.354, 9.851], [10.214, 3.587, 12.984], [1.05, 7.423, 12.058], [7.672, 0.173, 7.624], [5.108, 6.971, 18.821], [0.144, 10.117, 7.832], [0.609, 8.67, 5.663], [5.844, 3.1, 6.962], [0.024, 8.908, 8.912], [0.727, 7.261, 6.464], [7.322, 1.73, 5.438], [3.829, 3.607, 16.356], [3.352, 1.644, 13.355], [1.714, 5.746, 10.182], [1.306, 0.767, 5.907], [0.179, 10.134, 6.201], [4.813, 8.521, 15.903], [0.671, 2.4, 7.88], [5.33, 10.297, 15.476], [3.73, 6.478, 6.73], [7.495, 7.1, 5.704], [4.825, 0.97, 9.77], [7.357, 3.101, 6.345], [2.439, 10.486, 18.836], [2.218, 1.836, 20.635], [7.395, 7.088, 24.134], [1.047, 3.622, 20.435], [4.502, 4.776, 17.292], [8.543, 1.838, 24.562], [6.347, 8.207, 16.492], [8.869, 3.59, 22.749], [9.898, 3.551, 19.211], [10.191, 8.839, 20.858], [3.292, 5.335, 24.559], [0.895, 3.586, 22.556], [0.856, 8.838, 24.514], [1.164, 0.064, 20.479], [3.646, 1.82, 19.197], [8.544, 8.836, 24.562], [6.442, 3.8, 20.387], [6.144, 3.59, 22.549], [6.142, 6.136, 17.088], [3.67, 5.271, 19.256], [1.186, 7.08, 20.457], [7.395, 3.588, 24.135], [3.298, 8.842, 24.558], [6.102, 8.84, 24.503], [4.734, 8.84, 23.028], [5.021, 5.446, 20.883], [9.986, 8.839, 23.04], [3.298, 1.839, 24.558], [10.297, 7.249, 18.913], [3.614, 3.588, 22.741], [7.765, 7.208, 18.761], [1.171, 7.31, 15.642], [2.526, 7.1, 18.819], [3.619, 7.089, 22.749], [3.662, 9.005, 17.026], [4.734, 1.84, 23.028], [7.398, 0.087, 24.135], [0.854, 1.84, 24.516], [9.986, 1.839, 23.041], [2.148, 3.587, 24.139], [6.303, 0.147, 20.39], [10.3, 10.466, 18.945], [8.867, 7.092, 22.744], [6.098, 5.339, 24.506], [2.148, 7.088, 24.139], [6.145, 7.087, 22.547], [0.897, 7.091, 22.555], [10.287, 5.433, 20.825], [3.618, 0.091, 22.742], [2.35, 3.691, 18.892], [7.097, 4.663, 18.522], [2.153, 0.088, 24.14], [2.282, 5.362, 20.759], [6.416, 7.086, 20.444], [2.299, 8.82, 20.697], [7.487, 2.244, 14.899], [4.95, 1.635, 20.944], [0.85, 5.343, 24.507], [7.453, 2.019, 20.238], [8.54, 5.341, 24.558], [4.732, 5.338, 23.03], [3.735, 8.866, 19.139], [6.102, 1.841, 24.502], [5.032, 8.812, 20.806], [1.384, 10.405, 15.807], [9.001, 5.446, 19.073], [9.235, 8.93, 17.257], [8.871, 0.088, 22.749], [0.896, 0.087, 22.559], [6.146, 0.088, 22.549], [9.082, 1.676, 19.101], [9.982, 5.342, 23.034], [7.557, 8.844, 20.648], [3.484, 2.164, 17.093], [4.83, 3.054, 15.207], [4.82, 8.612, 12.477], [6.871, 2.072, 10.934], [8.855, 3.165, 12.184], [3.831, 8.642, 14.523], [5.941, 2.288, 13.608], [6.444, 7.945, 12.881], [8.554, 3.753, 15.988], [7.645, 5.447, 20.782], [10.23, 1.714, 20.893], [7.779, 10.449, 18.799], [4.814, 3.487, 19.331], [8.58, 9.984, 14.654], [7.653, 10.345, 16.145], [8.674, 2.198, 17.173], [9.411, 4.962, 17.107], [0.935, 8.778, 17.06], [2.694, 6.284, 14.729], [3.265, 0.514, 15.342], [9.798, 3.779, 14.526], [2.698, 9.569, 12.27], [7.104, 4.942, 15.764], [8.93, 8.822, 19.228]]}, "structure_after_r2SCAN": {"cell_angstrom": [10.5, 10.5, 30.0], "elements": "O O O O Si O Si O O O O O Si O O Si Si Si O Si Si O O O Si O Si O O Si O O O Si O O O O O Si Si O O Si O O O O O Si Si O O O O O O Si Si O Si O O O Si Si O O Si O O Si O O Hf Hf O O O O O O O O O Hf Hf O Hf O Hf Hf Hf Hf O O Hf O Hf O O O O O O O O Hf Hf O Hf Hf Hf O O O Hf O O O O O O Hf O Hf O O O O O O Hf Hf O O O Hf O O O O Hf Hf O O O Ce O O O Ce O Ta O O O O O Ce O O Ce Ce Ce O O O Ta", "tags": "1011000011011110101110010000111011011111000100010111010000001110010100101121121211222112121112222122121112122222112222212112111112122121111222121111111111111111111111111", "positions_angstrom": [[3.15, 7.885, 10.51], [8.443, 6.073, 7.979], [3.955, 6.287, 12.973], [5.704, 0.298, 12.252], [9.724, 2.888, 8.461], [2.887, 0.908, 8.165], [4.263, 3.494, 7.133], [10.034, 6.24, 5.969], [0.862, 9.217, 10.224], [0.884, 2.5, 12.739], [4.219, 4.968, 6.466], [0.236, 4.99, 12.38], [3.496, 1.796, 9.404], [4.342, 5.512, 10.562], [2.963, 4.028, 12.295], [7.697, 0.242, 5.99], [2.451, 2.48, 12.27], [8.454, 5.959, 6.346], [7.753, 4.466, 10.111], [0.516, 6.1, 11.249], [4.286, 4.96, 12.097], [3.634, 6.554, 8.328], [2.22, 6.694, 6.164], [5.594, 4.14, 12.497], [1.938, 1.7, 7.079], [7.77, 4.581, 5.756], [6.352, 8.117, 6.25], [4.83, 7.526, 6.106], [9.62, 6.431, 10.452], [6.067, 0.666, 10.74], [4.468, 6.753, 15.932], [3.028, 2.708, 6.377], [8.913, 8.803, 9.126], [8.876, 5.44, 9.403], [8.655, 2.882, 7.273], [9.102, 2.109, 9.736], [2.581, 4.306, 15.544], [4.902, 0.084, 18.917], [2.553, 2.0, 10.699], [8.156, 2.996, 10.734], [7.491, 9.409, 8.633], [9.236, 10.458, 5.547], [0.541, 7.594, 8.064], [1.891, 8.622, 11.335], [6.641, 9.567, 5.518], [3.904, 3.24, 8.725], [10.012, 4.357, 9.095], [6.787, 9.923, 9.998], [6.643, 8.289, 7.833], [3.182, 6.384, 9.854], [10.199, 3.577, 12.988], [1.053, 7.402, 12.067], [7.672, 0.173, 7.624], [5.042, 6.901, 18.826], [0.144, 10.117, 7.832], [0.609, 8.67, 5.663], [5.844, 3.1, 6.962], [0.024, 8.908, 8.912], [0.727, 7.261, 6.464], [7.322, 1.73, 5.438], [3.778, 3.54, 16.338], [3.366, 1.637, 13.295], [1.707, 5.754, 10.173], [1.306, 0.767, 5.907], [0.179, 10.134, 6.201], [4.748, 8.475, 15.934], [0.671, 2.4, 7.88], [5.278, 10.236, 15.494], [3.73, 6.478, 6.73], [7.495, 7.1, 5.704], [4.803, 0.979, 9.815], [7.357, 3.101, 6.345], [2.352, 10.431, 18.848], [2.138, 1.795, 20.643], [7.308, 7.045, 24.15], [0.965, 3.577, 20.448], [4.443, 4.696, 17.285], [8.455, 1.795, 24.578], [6.285, 8.142, 16.502], [8.782, 3.546, 22.765], [9.816, 3.513, 19.229], [10.093, 8.815, 20.872], [3.205, 5.292, 24.576], [0.808, 3.542, 22.572], [0.769, 8.794, 24.531], [1.08, 0.03, 20.497], [3.564, 1.773, 19.21], [8.457, 8.793, 24.578], [6.347, 3.756, 20.406], [6.056, 3.547, 22.566], [6.071, 6.067, 17.108], [3.584, 5.218, 19.268], [1.112, 7.03, 20.476], [7.308, 3.545, 24.152], [3.211, 8.799, 24.575], [6.015, 8.796, 24.52], [4.647, 8.797, 23.045], [4.935, 5.401, 20.895], [9.899, 8.796, 23.056], [3.21, 1.796, 24.574], [10.224, 7.226, 18.934], [3.527, 3.545, 22.757], [7.699, 7.176, 18.789], [1.163, 7.325, 15.75], [2.457, 7.054, 18.853], [3.531, 7.046, 22.765], [3.614, 8.963, 17.06], [4.647, 1.797, 23.045], [7.311, 0.044, 24.152], [0.766, 1.797, 24.533], [9.898, 1.796, 23.057], [2.06, 3.544, 24.155], [6.22, 0.108, 20.406], [10.224, 10.429, 18.943], [8.78, 7.048, 22.76], [6.01, 5.296, 24.522], [2.06, 7.045, 24.156], [6.057, 7.044, 22.564], [0.81, 7.048, 22.571], [10.205, 5.399, 20.833], [3.53, 0.048, 22.758], [2.254, 3.65, 18.899], [7.008, 4.635, 18.544], [2.065, 0.045, 24.157], [2.205, 5.309, 20.775], [6.333, 7.032, 20.464], [2.203, 8.781, 20.71], [7.476, 2.211, 14.879], [4.867, 1.594, 20.954], [0.763, 5.3, 24.524], [7.365, 1.98, 20.244], [8.453, 5.298, 24.575], [4.644, 5.295, 23.047], [3.656, 8.814, 19.166], [6.014, 1.798, 24.519], [4.946, 8.762, 20.814], [1.376, 10.431, 15.838], [8.928, 5.41, 19.094], [9.174, 8.901, 17.266], [8.783, 0.045, 22.766], [0.809, 0.044, 22.576], [6.058, 0.044, 22.565], [8.998, 1.643, 19.123], [9.894, 5.298, 23.051], [7.47, 8.801, 20.676], [3.384, 2.118, 17.094], [4.771, 2.894, 15.224], [4.832, 8.583, 12.494], [6.852, 2.081, 10.94], [8.844, 3.153, 12.182], [3.776, 8.6, 14.552], [5.958, 2.318, 13.567], [6.427, 7.868, 12.912], [8.507, 3.712, 15.996], [7.566, 5.401, 20.798], [10.144, 1.669, 20.9], [7.706, 10.406, 18.828], [4.724, 3.439, 19.345], [8.528, 9.997, 14.644], [7.6, 10.287, 16.148], [8.602, 2.17, 17.192], [9.334, 4.936, 17.122], [0.841, 8.841, 17.097], [2.639, 6.299, 14.746], [3.257, 0.503, 15.284], [9.775, 3.762, 14.534], [2.636, 9.581, 12.32], [7.024, 4.848, 15.769], [8.844, 8.78, 19.266]]}, "run_times": ["melt and quench of 2 cells with the learned potential PET-MAD, 64 runs (169 atoms): 2,068 to 5,326 s each on 4 vCPUs (AMD EPYC, Intel Xeon).", "r²SCAN relaxation, 127 runs (169 atoms): 461 to 5,617 s each on 16 vCPUs (AMD EPYC, Intel Xeon).", "HSE06 single point, 4 runs (169 atoms): 771 to 1,297 s each on 16 vCPUs (AMD EPYC, Intel Xeon)."]}